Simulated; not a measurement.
{"formula": "Si3N4", "space_group": "P31c", "property": "point defect", "of": {"defect": "Al on Si's site", "site": ["Si", "6c", 0.0863, 0.8329, 0.2921]}, "method": {"name": "DD-RSH-CAM supercell at one k-point, with the atoms relaxed from where r²SCAN left them after a search in PBEsol, and corrected for its size, with r²SCAN's changes of energy in a larger supercell of 168 atoms", "program": "VASP 6.6.1, with our DFT code for the band gap and the permittivities, and pydefect 0.10.1 for the correction", "known_error": "Four deep acceptors' levels were 0.4 to 1.2 eV deeper than measured; those tests had no larger supercell and no relaxation in the hybrid."}, "notes": ["Only the nearest neighbours are listed, so longer bonds may be left out. An element's sites are numbered in the order in which the structure lists them.", "The remaining notes are on the crystal's structure and ground state.", "The gap in r²SCAN is typically 20 to 30% too narrow, by our tests."], "caution": "Some of these results are doubtful; see the notes after them.", "structure": {"cell": {"a": 7.752, "c": 5.62}, "sites": [["Si", "6c", 0.082, 0.5125, 0], ["Si", "6c", 0.0863, 0.8329, 0.2921], ["N", "2a", 0, 0, 0.2927], ["N", "2b", "1/3", "2/3", 0.9444], ["N", "6c", 0.0034, 0.6852, 0.0386], ["N", "6c", 0.0455, 0.3902, 0.2727]], "relaxed_in": "r²SCAN", "starting_structure": "a calculated one from the Materials Project"}, "values": {"host_band_gap_eV": 7.29, "stable_charges": [0, -1], "further_charges_may_be_stable": true, "transition_levels": [{"charges": "0/-1", "above_valence_band_eV": 1.46, "below_conduction_band_eV": 5.83}], "capture_of_a_carrier": {"charge_before": 0, "captures": "electron", "zero_phonon_line_eV": 5.83, "relaxation_energy_eV": 1.01, "mean_phonon_energy_meV": 89, "huang_rhys_factor": 11.4, "classical_barrier_to_nonradiative_capture_eV": 5.78, "emission_peak_if_radiative_eV": 4.83, "emission_width_at_300_K_eV": 0.73}}, "ground_state": {"method": "r²SCAN", "program": "our DFT code", "energy_above_hull_meV_per_atom": 0, "magnetic_order": "none"}, "notes_on_the_results": {"notes": ["Charges from +1 to −1 were calculated, in a supercell of 84 atoms whose images lie 9.6 Å apart. There, at one mean-value k-point, away from Γ, VASP relaxed 30 defect structures with PBEsol, and then, with r²SCAN, the best at each charge that the defect held. A relaxation stops, often at its first step in the second functional, once it is predicted to gain under 4 meV more in the first or 8 meV in the second, and that gain is counted. One that runs out of steps may have up to 50 meV left. The size correction (after Kumagai and Oba) uses a static permittivity of 7.6 to 7.8 by axis. Each of two sites of Si had its own search through the charges. The numbers here are for the site Si2, on which the defect costs least in r²SCAN, to within 0.05 eV, at a charge of 0.", "VASP then relaxed the perfect cell and four of the defect's structures in DD-RSH-CAM, on the same lattice. The perfect cell's atoms moved by up to 0.02 Å, which gained 0.03 eV, and the defect's structures were given the same moves beforehand. The valence-band top is the perfect cell's highest level, moved by r²SCAN's step from its k-point to the true top. The gap of 7.29 eV is DD-RSH-CAM's by our DFT code on r²SCAN's structure, plus the 0.02 eV by which relaxing widened it at the cell's k-point. DD-RSH-CAM's share of exact exchange falls from 100% at short range to 25% at long range, which is the inverse of the crystal's electronic permittivity, and is half way between at 0.3 Å.", "With r²SCAN, VASP also relaxed the states that are stable or nearly so in a larger supercell, of 168 atoms whose images lie 13.4 Å apart, and corrected them likewise. That changed their energies by 0.00 eV at 0 and −0.01 eV at −1. DD-RSH-CAM wasn't run in that cell, and its energies at those charges are given the same changes.", "As the Fermi level rises through the gap, the defect's charge goes from 0 to −1. (0/−1) lies 1.46 eV above the valence-band top and 5.83 eV below the conduction-band bottom. No positive state was found to be stable in the gap (but no starting structure put a second hole into the first one's distortion).", "Counting from the valence-band top, the study from r²SCAN's energies, in HSE06's gap of 6.1 eV, has (0/−1) at 1.12 eV. That puts (0/−1) 5.02 eV below HSE06's conduction-band bottom. That study's energy at a charge of 0 isn't plain r²SCAN's, whose self-interaction tends to spread a carrier. The trapped hole's energy is taken from its orbital, as calculated in the same structure without that carrier.", "At a charge of −1, it has 4 N at 1.83 Å, where Si had 4 N at 1.73 Å. At a charge of 0, with one unpaired electron and 63% of the atoms' spin on one N, it has 4 N at 1.79 to 1.91 Å, where Si had 4 N at 1.73 Å.", "The defect's own relaxation in DD-RSH-CAM gained 0.15 eV at +1, 0.02 eV at 0 and 0.01 eV at −1. With self-interaction taken out, the study in r²SCAN traps a hole 1.12 eV from the valence-band top, at a charge of 0. Methods can differ by half an eV or more on such a carrier, even on one structure.", "At a charge of 0 the defect can capture an electron from the conduction-band bottom, which frees 5.83 eV. The atoms then move, by 1.3 amu^½ Å in mass-weighted distance, and give 1.01 eV to phonons, so the emission peaks at 4.83 eV. Of that relaxation, 0.24 eV is the correction for the cell's size, mostly for the ions' polarisation beyond it. The motion and its forces are only those within the cell. By the forces that set off that motion, the phonons' mean energy is 89 meV, and so the Huang–Rhys factor is 11. That makes the band 0.70 eV wide at half its height in the cold, and 0.73 eV at 300 K. The two states' parabolas cross 5.8 eV up, which is the classical barrier to capture without light. Any error in DD-RSH-CAM's gap passes into these energies. Stiff modes rule the phonons' mean energy, so the Huang–Rhys factor is a lower bound. This hybrid's light wasn't checked against measurement.", "The levels on the other site are only for information, and are from r²SCAN's energies in the first supercell, counted from HSE06's valence-band top. On Si1 it costs 0.03 eV more in mid-gap, and has (0/−1) at 0.97 eV.", "Another form of this crystal is 3 meV per atom lower, so this one may be unstable to a distortion that this supercell can't hold."]}, "run_times": {"this_property": ["Our DFT code, r²SCAN DFPT permittivity and Born charges with their ground state (28 atoms, 36 k-points, 36-point k-mesh for the density and further k-points of its own for the field's response): 18 s on 16 vCPUs (AMD EPYC).", "Our DFT code, RPA@r²SCAN dielectric matrix at one q-point with its ground state (28 atoms, 2 k-points, 1,220 empty bands, 150 eV screening cutoff): 26 s on 16 vCPUs (AMD EPYC).", "Our DFT code, DD-RSH-CAM single point (28 atoms, 24 k-points): 44 s on 16 vCPUs (AMD EPYC).", "Our DFT code, DD-RSH-CAM's screened stand-in single point with band energies (28 atoms, 24 k-points, bands at 1 k-point): 56 s on 16 vCPUs (AMD EPYC).", "Our DFT code, r²SCAN single point (28 atoms, 36 k-points): 8 s on 4 vCPUs (AMD EPYC).", "Our DFT code, HSE06 single point with band energies (28 atoms, 24 k-points, bands at 1 k-point): 51 s on 16 vCPUs (AMD EPYC).", "Our DFT code, r²SCAN single point with band energies (28 atoms, 80 k-points, bands at 4 k-points): 10 s on 4 vCPUs (AMD EPYC).", "Our DFT code, r²SCAN DFPT Γ-point phonons, permittivity and Born charges with their ground state (28 atoms, 36 k-points, 36-point k-mesh for the density and further k-points of its own for the field's response): 52 s on 16 vCPUs (AMD EPYC).", "pydefect, finite-size charge corrections, 42 runs: 2 to 4 s each on 4 vCPUs (AMD EPYC), summing to 91 s.", "Its runs, timed or not, include those on the perfect crystal, and the semilocal search for the defect's structures."]}}